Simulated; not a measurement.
{"formula": "Li4CuWO6", "space_group": "C2", "property": "magnetic ground state among collinear orders", "method": {"name": "r²SCAN+U (U = 3 eV on Cu and 3 eV on W)", "program": "dft", "known_error": "It can choose the wrong order, or give one to a crystal that really has none, and on three antiferromagnets of divalent Cu in our tests, r²SCAN with a U made the strongest coupling 1.3 to 1.9 times the measured one. Its competing phases and elements may have used any of our builds. Put on one zero, their energies agreed within 0.13 meV per atom in nine of ten, but about one magnetic run in fifty ended in another state."}, "notes": ["The moments are spins alone, and a site's is that within a sphere whose radius is about 0.4 of its atom's shortest bond.", "A label such as O1 counts that element's sites, in the structure's order.", "The values with spin–orbit coupling rest on a further run, with no atom moved and the spins started along c. All the others leave it out.", "In our tests on ten oxides and oxychlorides of divalent Cu, the gap in r²SCAN with a U missed measured ones by 0.4 eV on average, and was from 1.0 too narrow to 0.4 too wide."], "caution": "Some of these results are doubtful; see the notes after them.", "structure": {"cell": {"a": 5.038, "b": 8.996, "c": 5.029, "beta": 107.73}, "sites": [["Li", "2a", 0, 0, 0], ["Li", "2a", 0, 0.324, 0], ["Li", "2a", 0, 0.6735, 0], ["Li", "2b", 0, 0.1742, 0.5], ["Cu", "2b", 0, 0.839, 0.5], ["W", "2b", 0, 0.5087, 0.5], ["O", "4c", 0.2258, 0.5004, 0.2593], ["O", "4c", 0.2347, 0.6518, 0.737], ["O", "4c", 0.2411, 0.348, 0.7214]], "relaxed_in": "r²SCAN+U (U = 3 eV on Cu and 3 eV on W)", "starting_structure": "a calculated one from the Open Quantum Materials Database"}, "values": {"magnetic_order": "ferromagnetic", "kind_of_order_is_decided_in_this_method": false, "net_moment_μB_per_formula_unit": 1.0, "magnetisation_T": 0.11, "site_moments_μB": {"Cu": 0.7, "O1": 0.05, "O3": 0.08}, "with_spin_orbit": {"sizes_of_spin_moments_μB": {"Cu": 0.7}, "net_spin_moment_μB_per_formula_unit": 1.0}, "without_it_on_the_same_k_points": {"sizes_of_spin_moments_μB": {"Cu": 0.7}, "net_spin_moment_μB_per_formula_unit": 1.0}, "list_of_orders": [{"order": "spins opposed in half of the Cu–Cu pairs at 5.03 Å and none at 5.16 Å", "energy_meV_per_magnetic_atom": -0.3}, {"order": "parallel spins", "energy_meV_per_magnetic_atom": 0}, {"order": "spins opposed in half of the Cu–Cu pairs at 5.03 Å and half at 5.16 Å", "energy_meV_per_magnetic_atom": 0.2}, {"order": "spins opposed in half of the Cu–Cu pairs at 5.03 Å and all at 5.16 Å", "energy_meV_per_magnetic_atom": 0.3}, {"order": "spins opposed in all of the Cu–Cu pairs at 5.03 Å and half at 5.16 Å", "energy_meV_per_magnetic_atom": 0.5}]}, "ground_state": {"method": "r²SCAN+U", "program": "dft", "energy_above_hull_meV_per_atom": 57}, "notes_on_the_results": {"notes": ["By their coarse meshes of k-points, the list's energies can be several meV off.", "The lowest orders that were compared lie within 1 meV per magnetic atom of each other, so in this method the crystal would order only below about 10 K, if at all, unless other pairs of spins couple more strongly.", "The magnetic order is undecided, since the lowest states are too close to rank with confidence. One of them has opposed spins and no net moment, and the values are for another.", "No state is clearly lower than this one, of those found from seven collinear starts. The list's distances and energies, per Cu, are from rougher runs with fewer k-points, on the structure relaxed from parallel spins. With the full k-points, and relaxed only where that promised a gain, the best other state lies 0.3 meV per Cu lower. That is so slight that parallel spins are shown by convention. The gap depends on the order: in r²SCAN+U and on the same k-points, another state, with opposed spins and no net moment, has a gap that is 0.16 eV wider. The list leaves out further states, from +0.5 up.", "The electrons with a U may settle in several states, and this is the lowest that a search found in this cell."]}}